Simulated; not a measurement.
{"formula": "C18H26N2Se2Sn", "space_group": "C2", "property": "relaxed structure and formation energy", "method": {"name": "r²SCAN+rVV10", "program": "dft", "known_error": "On molecular and organic crystals with hydrogen in our tests, none with a Hubbard U, it put 14 formation energies 0.1 eV per atom below their measured enthalpies, and made volumes 5% too small, on average. Its competing phases and elements may have used any of our builds. Put on one zero, their energies agreed within 0.13 meV per atom in nine of ten, but about one magnetic run in fifty ended in another state."}, "notes": ["The values with spin–orbit coupling rest on a further run, with no atom moved. All the others leave it out.", "The hull is built from a list of measured and predicted phases of these elements, in the same method. Most of those were relaxed by a learned potential and then loosely by DFT, which in a few left the potential's cell as it was.", "The formation energy leaves out zero-point energy, which matters with so much hydrogen.", "The cohesive energy is relative to free atoms, and not to free molecules.", "An organic compound can lie far above the hull and still keep, since its bonds change only over high barriers.", "The groups are judged by their atoms' distances, and leave out bonds to metals.", "A label such as H1 counts that element's sites, in the structure's order.", "Our list of phases has no other structure of this formula, so none was compared.", "In a crystal of molecules, the gap in r²SCAN+rVV10 was typically 35 to 45% narrower than by G₀W₀ in our tests."], "structure": {"cell": {"a": 15.084, "b": 7.145, "c": 9.988, "beta": 116.05}, "sites": [["N", "4c", 0.1777, 0.0015, 0.236], ["H", "4c", -0.0101, 0.8239, 0.3157], ["H", "4c", 0.0014, 0.295, 0.8484], ["H", "4c", 0.0497, 0.0386, 0.6401], ["H", "4c", 0.0623, 0.0286, 0.3432], ["H", "4c", 0.0662, 0.3995, 0.4404], ["H", "4c", 0.1183, 0.2761, 1.0041], ["H", "4c", 0.1104, 0.3006, 0.8237], ["H", "4c", 0.1179, 0.7284, 0.528], ["H", "4c", 0.174, 0.79, 0.9092], ["H", "4c", 0.1831, 0.1387, 0.5685], ["H", "4c", 0.2087, 1, 0.8506], ["H", "4c", 0.224, 0.9789, 0.0346], ["H", "4c", 0.2149, 0.281, 0.265], ["Sn", "2a", 0, 0.9025, 0], ["C", "4c", 0.0129, 0.975, 0.7025], ["C", "4c", 0.0721, 0.0237, 0.8665], ["C", "4c", 0.0753, 0.2351, 0.888], ["C", "4c", 0.1377, 0.428, 0.5324], ["C", "4c", 0.1753, 0.9424, 0.9197], ["C", "4c", 0.166, 0.6109, 0.5804], ["C", "4c", 0.2023, 0.2828, 0.6025], ["C", "4c", 0.2058, 0.8252, 0.2805], ["C", "4c", 0.2409, 0.1405, 0.3044], ["Se", "4c", 0.1141, 0.6357, 0.1738]], "relaxed_in": "r²SCAN+rVV10", "before_relaxation": {"source": "a measured one from the Crystallography Open Database", "space_group": "C2", "cell": {"a": 15.5, "b": 7.312, "c": 10.354, "beta": 116.97}, "sites": [["N", "4c", 0.1795, 0, 0.2318], ["H", "4c", 0.0024, 0.8448, 0.3027], ["H", "4c", 0.0048, 0.2753, 0.8513], ["H", "4c", 0.0363, 0.0194, 0.6524], ["H", "4c", 0.0581, 0.0308, 0.3281], ["H", "4c", 0.0824, 0.4023, 0.466], ["H", "4c", 0.1035, 0.2527, 0.9914], ["H", "4c", 0.1026, 0.2832, 0.841], ["H", "4c", 0.1274, 0.7023, 0.5311], ["H", "4c", 0.1624, 0.8181, 0.9106], ["H", "4c", 0.1853, 0.1653, 0.5838], ["H", "4c", 0.1901, 0.9932, 0.8503], ["H", "4c", 0.206, 0.9887, 0.011], ["H", "4c", 0.2213, 0.2559, 0.2747], ["Sn", "2a", 0, 0.8988, 0], ["C", "4c", 0.0047, 0.975, 0.7073], ["C", "4c", 0.0649, 0.0239, 0.8659], ["C", "4c", 0.0694, 0.2271, 0.8895], ["C", "4c", 0.1429, 0.428, 0.5421], ["C", "4c", 0.1648, 0.949, 0.9137], ["C", "4c", 0.1685, 0.606, 0.5801], ["C", "4c", 0.2034, 0.286, 0.6124], ["C", "4c", 0.2074, 0.826, 0.2723], ["C", "4c", 0.2405, 0.136, 0.3037], ["Se", "4c", 0.1169, 0.6433, 0.1645]]}}, "values": {"formation_energy_eV_per_atom": -0.063, "energy_above_hull_meV_per_atom": 155, "cohesive_energy_eV_per_atom": 4.51, "band_gap_eV": 3.02, "gap_is_direct": false, "least_direct_gap_eV": 3.08, "density_g_per_cm3": 1.88, "volume_Å3_per_atom": 9.87, "magnetic_order": "none", "formation_energy_with_spin_orbit_eV_per_atom": -0.063, "band_gap_with_spin_orbit_eV": 3.01, "least_direct_gap_with_spin_orbit_eV": 3.08, "covalent_groups_of_non_metals_per_formula_unit": {"C5H4NSe": 2, "C4H9": 2}, "dimensions_of_bonding": 0, "is_polar": true, "nearest_neighbours_Å": {"H–C": 1.08, "N–C": 1.34, "C–C": 1.39, "C–Se": 1.89, "Sn–C": 2.23}, "neighbours": {"N": "2 C at 1.34 Å (119° apart) and 1 Sn at 2.77 Å", "H1, H2, H3, H4, H5, H6, H7, H8, H9, H10, H11, H12 and H13": "1 C at 1.08 to 1.10 Å", "Sn": "2 C at 2.23 Å (134° apart), 2 Se at 2.64 Å and 2 N at 2.77 Å", "C1, C3 and C5": "3 H at 1.09 to 1.10 Å and 1 C at 1.52 Å", "C2": "3 C at 1.52 Å and 1 Sn at 2.23 Å", "C4, C6 and C7": "1 H at 1.08 to 1.09 Å and 2 C at 1.39 to 1.40 Å (C–C–C 118 to 119°)", "C8": "1 N at 1.34 Å, 1 C at 1.40 Å (N–C–C 122°) and 1 Se at 1.89 Å", "C9": "1 H at 1.09 Å, 1 N at 1.34 Å and 1 C at 1.39 Å (N–C–C 123°)", "Se": "1 C at 1.89 Å and 1 Sn at 2.64 Å (C–Se–Sn 88°)"}, "lowest_mixture_of_other_formulas": [{"formula": "CH4", "space_group": "I-43m", "share_of_atoms": 0.51, "formation_energy_eV_per_atom": -0.258, "structure_is_from": "the Materials Project"}, {"formula": "C", "share_of_atoms": 0.265}, {"formula": "NH3", "space_group": "P2_13", "share_of_atoms": 0.163, "formation_energy_eV_per_atom": -0.365, "structure_is_from": "the Materials Project"}, {"formula": "SnSe2", "space_group": "P-3m1", "share_of_atoms": 0.061, "formation_energy_eV_per_atom": -0.443, "structure_is_from": "the Materials Project"}], "energy_above_that_mixture_meV_per_atom": 155}, "measured": ["Measured at 298 K: a = 15.500 Å, b = 7.312 Å, c = 10.354 Å and β = 116.97° (Sharma et al., Dalton transactions, 2012; COD 7030178). The relaxed volume is 7.5% smaller. In the measured cell, the relaxed fractional coordinates put every atom but H within 0.16 Å of its measured place, and every H within 0.33 Å. A measured place of H is often rough, above all where it was found with X-rays, which hardly see H and put it too near the atom that it is bonded to."], "notes_on_the_results": {"notes": ["DFT reaches this structure both by itself and after a learned potential has taken the relaxation's first steps. No distortion of lower symmetry was looked for, except any that an order of spins or orbitals brings, so the crystal may be unstable against one.", "Its volume ends 8% smaller than in the measured structure from which it began. The calculation leaves out thermal and zero-point expansion.", "The strongest bonds, judged by their lengths, form separate SnC₁₈N₂H₂₆Se₂ groups, and the shortest contact between those is H–H at 2.26 Å. Between atoms other than H it is C–C at 3.43 Å.", "The formation energy is relative to N₂ molecules, H₂ molecules, grey Sn, graphite and trigonal Se.", "No moments survive from a start with parallel spins.", "The band gap is indirect, from a point near k = (0.78, 0.01, 0.17) to the zone-boundary point k = (0, 0, 0.5). The least direct gap lies at the zone-boundary point k = (0, 0, 0.5). Here k is in the reciprocal axes of the conventional cell."]}, "run_times": {"relaxation_and_ground_state": ["The learned potential PET-MAD, first guess at the structure, which DFT may not use (49 atoms): 18 s on 4 vCPUs (Intel Xeon).", "r²SCAN+rVV10 single point, 3 runs (49 atoms): from 5 s (15 k-points) to 19 s (24 k-points, spin-polarised) on 16 vCPUs, summing to 37 s.", "r²SCAN+rVV10 relaxation, 4 runs (49 atoms): from 12 s (16 k-points, 4 steps) to 35 s (24 k-points, 13 steps) on 16 vCPUs (Intel Xeon), summing to 95 s.", "r²SCAN+rVV10 single point with band energies, 3 runs (49 atoms, 30 k-points): from 17 s (bands at 68 k-points) to 34 s (bands at 49 k-points) on 16 vCPUs, summing to 77 s.", "r²SCAN+rVV10+SOC single point with band energies (49 atoms, 15 k-points, bands at 12 k-points): 13 s on 16 vCPUs (AMD EPYC).", "Together these used 60 vCPU-minutes."]}}